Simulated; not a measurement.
{"fragment": "RhH(PF3)", "formula": "RhPHF3", "face": "MnP-type RhSi(011)", "about": "Part of a network of reactions for the thermal atomic layer deposition of RhSi on itself. The slab was cut from the crystal at rev-vdW-DF2's lattice (a = 5.570, b = 3.107, c = 6.393 Å), and is 7.0 Å thick, with its lowest 50% of atoms held and Si outermost. In rev-vdW-DF2 it had the lowest surface energy of 38 endings of 9 low-index faces that aren't polar, each in its smallest cell, at chemical potentials midway between those of the film's equilibria with its two neighbouring solids. In rev-vdW-DF2's tests of this slab with Cl, CO and an adatom, a finer k-mesh than the energies' moved an energy of adsorption by up to 0.02 eV (1.2%), and more held layers by 0.05 eV (3.8%), where the percentages are of those energies' mean size. The film is taken to be this form of the crystal, though it may grow in another, or be amorphous.", "method": "Plane-wave PAW DFT. rev-vdW-DF2 made the structures and vibrations, from starts that learned potentials proposed, and r²SCAN+rVV10, optB88-vdW and RPBE are single points on those structures. optB88-vdW is close kin to rev-vdW-DF2, so their agreement shows little, and RPBE has no dispersion, so it binds large fragments too weakly. A star marks what is adsorbed. Each fragment is alone in its cell on a clean face, where a film that grows is crowded and rough. Energies are electronic, with no zero-point energy unless they say so. The slab is Rh48Si48, with its lowest 48 atoms held, in a cell of 1.58 nm² by 25 Å, with a dipole correction. Its k-mesh is 2×2 shifted for structures and 2×2 shifted for energies, which are extrapolated from a Gaussian smearing of 0.2 eV. Each energy had a search for lower electronic states. rev-vdW-DF2's also tested for a magnet, and the other methods have spin only where it found one. Free molecules and solids were relaxed in rev-vdW-DF2 too, in cells and meshes of their own, and each method has one cutoff for them and the slab. Atoms count as bonded within 1.22 times the sum of their covalent radii plus 0.1 Å, and hollows of different stacking aren't told apart. Wavenumbers are with the slab held still, so by the reduced mass the stretch of a bond to one of its atoms is too low, by up to about half where that atom is much the lighter.", "search": "The learned potential PET-MAD relaxed 112 starts, which were made by docking it at random sites. It then tried 96 changes to the lowest. Another learned potential relaxed 144 more starts. DFT relaxed 5 of the proposed structures.", "known_errors": ["Against 9 binding energies of H, O and small molecules on Ru, Rh and Ir, derived from measurements, the mean absolute error was 0.33 eV (29% of the mean size) in rev-vdW-DF2, 0.49 (43%) in r²SCAN+rVV10, 0.33 (29%) in optB88-vdW and 0.29 (25%) in RPBE. In rev-vdW-DF2, all of them were too strong. RPBE's error is mostly that of NH₃ and two alkanes, which it binds too weakly or not at all. In rev-vdW-DF2, 7 differences between them of over 0.2 eV (0.61 on average) were 25% off, and 100% had the right sign. So rev-vdW-DF2 missed our pass mark (0.2 eV and 25%, with differences under 50% off and 85% right in sign). Trends between faces are barely tested. No measured case had a halogen, a precursor or a large ligand, or was on Mo or a compound.", "In all 26 whole reactions that were checked against tabulated enthalpies (of metal halides, carbonyls and RuO₄), all four methods put the way from the gaseous precursor to the film too far uphill, by a mean 1.6 to 1.9 eV a molecule (47% to 57% of the mean size). Their spread doesn't show this error, and how it's shared among the steps is unknown.", "A random 75 early fragments were searched again, about three times as hard and from another seed. In rev-vdW-DF2 that found a state over 0.1 eV lower (3% of a mean formation energy) in 6 of them, by at most 0.8 eV. The larger ones among them had had about 50 to 65 starts on PET-MAD, where later ones have 112."], "first_starts_that_became_something_else_on_PET-MAD": {"RhH(PF2)* + F*": 22, "RhH(PF)* + 2 F*": 2, "RhH(PF2)F*": 2, "RhH* + PF3*": 1}, "formation_energy_eV": {"reaction": "Rh(solid) + 3 HF(g) + PH3(g) → RhH(PF3)* + 2.5 H2(g)", "rev-vdW-DF2": -3.03, "r²SCAN+rVV10": -3.42, "optB88-vdW": -3.17, "RPBE": -2.18, "range": "1.24 eV, 42% of their mean size (0.39 eV without RPBE)", "signs": "agree"}, "in_rev-vdW-DF2": {"bonded": "Rh to 4 Rh and 2 Si", "bonds_to_the_slab_Å": {"Rh1–Si(s)": [2.25, 2.47], "Rh1–Rh(s)": [2.73, 2.82, 2.94, 2.99]}, "own_bonds_Å": {"Rh1–P3": 2.16, "F2–P3": 1.58, "P3–F4": 1.58, "P3–F5": 1.58, "Rh1–H6": 1.6}, "bader_charge_e": -0.56, "bader_charges_e": {"Rh1": -0.47, "F2": -0.8, "P3": 2.42, "F4": -0.79, "F5": -0.81, "H6": -0.11}, "work_function_eV": {"clean": 4.84, "with_it": 5.15}, "d_band_centre_of_the_bonded_atoms_when_clean_eV": -2.06, "largest_move_of_a_slab_atom_Å": 0.26, "wavenumbers_cm-1": "16 29 34 106 125 150 205 217 269 343 355 395 492 530 808 814 826 1933", "poses_and_their_eV_above_it_on_the_structures_mesh": [["Rh to 4 Rh and 2 Si", 0.0], ["Rh to 4 Rh and 2 Si", 0.02], ["Rh to 2 Rh and 2 Si", 0.48]], "structure_Å": "Rh1 0.00 0.00 1.00; F2 -0.61 2.03 3.45; P3 0.51 1.15 2.76; F4 1.01 0.40 4.05; F5 1.64 2.25 2.72; H6 -0.70 -1.07 1.96; Si(s) -0.05 0.12 -1.47; Rh(s) -2.36 -0.21 -0.75; Rh(s) 2.03 1.24 -0.80; Rh(s) -0.65 2.32 -0.47; Rh(s) -0.32 -2.20 -0.58; Si(s) 1.83 -1.07 0.24"}, "run_times": ["a search for a fragment's poses with the learned potential PET-MAD (102 atoms): 781 s on 16 vCPUs (AMD EPYC).", "relaxations with a learned potential, and not DFT (102 atoms): 40 s on one shared H100.", "rev-vdW-DF2 relaxation of a slab, 6 runs (96 to 102 atoms): 34 to 580 s each on 16 vCPUs (AMD EPYC, Intel Xeon).", "rev-vdW-DF2 single point on a slab, with a search for lower electronic states, 3 runs (96 to 102 atoms): 30 to 601 s each on 16 vCPUs (AMD EPYC, Intel Xeon).", "r²SCAN+rVV10 single point on a slab, with a search for lower electronic states, 2 runs (96 to 102 atoms): 138 to 173 s each on 16 vCPUs (AMD EPYC).", "optB88-vdW single point on a slab, with a search for lower electronic states, 2 runs (96 to 102 atoms): 26 to 96 s each on 16 vCPUs (AMD EPYC).", "RPBE single point on a slab, with a search for lower electronic states, 2 runs (96 to 102 atoms): 19 to 29 s each on 16 vCPUs (AMD EPYC).", "rev-vdW-DF2 force constants of an adsorbate by finite differences in the DFT code (102 atoms): 628 s on 16 vCPUs (AMD EPYC)."]}